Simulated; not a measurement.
{"formula": "Hf6MnP2", "space_group": "P-62m", "property": "magnetocrystalline anisotropy and orbital moments", "method": {"name": "r²SCAN with spin–orbit coupling, in the projected form, by second variation, summed by tetrahedra", "program": "dft", "known_error": "On 20 ferromagnetic metals in our tests, given their measured structures and orders, it had the measured easy direction for 16 and the anisotropy constant within a factor of two for 10, but another order can reverse its sign. r²SCAN has no unique form for spins that can tilt. On 60 random magnets with small cells, in the DFT code but with smearing, older PAW data and coarser k-meshes, the spin–orbit part in its multicollinear form, which we trust less, differed from the projected form's by a median of 21%, and had the other sign for 6. In the projected form, second variation came within 10% of self-consistent runs for 56 of the 58 of those that had both."}, "notes": ["With so heavy an element, second variation can be a third off a self-consistent result.", "The anisotropy is for 0 K, and includes the dipolar energy. We haven't tested the orbital moments against measurements.", "An element's sites are numbered as they come in the structure.", "The remaining notes are on the crystal's structure and ground state.", "r²SCAN can give a metal moments that are too large, or that the real one lacks, and can choose the wrong order."], "structure": {"cell": {"a": 7.247, "c": 3.6}, "sites": [["Hf", "3f", 0.4131, 0, 0], ["Hf", "3g", 0.7472, 0, 0.5], ["Mn", "1a", 0, 0, 0], ["P", "2d", "1/3", "2/3", 0.5]], "relaxed_in": "r²SCAN", "starting_structure": "a calculated one from the Alexandria database"}, "values": {"anisotropy_constant_MJ_per_m3": 1.46, "anisotropy_energy_meV_per_magnetic_atom": 1.5, "easy_axis": "c", "hard_axis": "a", "direction_is_clear_of_the_k_point_error": true, "orbital_moments_μB": {"spins along c": {"Hf1": -0.002, "Hf2": -0.012, "Mn": -0.042}, "spins along [120]": {"Hf1": -0.024, "Hf2": -0.007, "Mn": -0.05}}}, "ground_state": {"method": "r²SCAN", "program": "dft", "energy_above_hull_meV_per_atom": 91, "magnetic_order": "antiferromagnetic"}, "notes_on_the_results": {"notes": ["In the calculated order, spins are parallel out to 7.20 Å, and opposed in 2/3 of the Mn–Mn pairs at 7.25 Å and in 2/3 at 8.09 Å. The real crystal's pattern can be another.", "Spin–orbit coupling is added to the collinear state by second variation. In r²SCAN the spin moments within atomic spheres are Hf1 ±0.04 and 0.00; Hf2 ±0.03; Mn ±2.38 μB.", "The easiest direction is c. Spins along [120] cost 1.49 meV per magnetic atom more, and along a, the hardest, 2.25. The barrier between the first two is K = 1.46 MJ/m³, to within about 0.04 from the k-points and how they are summed. The order has less symmetry than the crystal, and this is for the domain whose spins are reversed by the shortest step along [110] and kept by that along a.", "In meV per magnetic atom, the energy along [120] less that along c is made of +1.48 from spin–orbit coupling in second variation with smearing, −0.01 from removing the smearing and +0.02 from the dipolar fields between the atoms (without a sample's shape). Half the change in each element's spin–orbit energy is Hf +1.06, Mn +0.13, P +0.00. That splits what two elements cause together equally between them, and would add up to the first part if second order were exact.", "Orbital moments are means over a site's atoms, projected on orthogonalised (Löwdin) atomic orbitals, in second variation, and positive where parallel to the atom's spin.", "The dipolar part is summed over the spin density of the run without spin–orbit coupling. It leaves out each atom's field on itself, taking an atom to be all the points that lie nearest to it.", "In its projected form, r²SCAN sees the spin density only along the direction that is being tested, so a tilt of the spins away from that direction has no exchange field.", "The finest k-mesh has 4,050 points. The directions' energies are summed on it by tetrahedra, which have no smearing but converge more slowly with the k-mesh. The density, the spin and orbital moments and the elements' shares have a Gaussian smearing of 0.1 eV. The PAW data and the cutoff, of 528 eV, are the defaults of the DFT code."]}, "run_times": {"this_property": ["r²SCAN single point (18 atoms, 150 k-points, spin-polarised): 32 s on 16 vCPUs (Intel Xeon).", "NumPy and SciPy, dipolar sum over the spin density: 6 s on 16 vCPUs (Intel Xeon).", "r²SCAN single point with force-theorem magnetic anisotropy, continued from the converged state, 2 runs (18 atoms, 150 k-points, spin-polarised): 12 min (1,200-point k-mesh for the non-self-consistent bands) and 26 min (4,050-point k-mesh for the non-self-consistent bands) on 16 vCPUs (Intel Xeon).", "Together these used 10 vCPU-hours."]}}